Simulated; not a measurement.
{"property": "binding energies and charge levels of a defect pair", "host": "rock-salt MgO", "formula": "MgO", "space_group": "Fm-3m", "defect": "Al on a site of Mg next to Ga on a site of Mg", "symbol": "Al_Mg–Ga_Mg", "method": "The defects' values and the gaps are calculated by DFT, and not measured. The main ones are the hybrid HSE06's, with PBE0's and r²SCAN's beside them where those were obtained. The program is the DFT code, a plane-wave PAW code, at 420 eV, with one mean-value k-point in each supercell. In every functional the cell is held at r²SCAN's lattice, and the host's sites and the distances between them are r²SCAN's. At each charge r²SCAN relaxed many starts in the small cell (sites, bonds made or broken, spins and random moves), and the best of those in the main cell. HSE06 then relaxed the best few at the charges that might be stable, with further starts where a carrier might settle on one atom. PBE0, whose gap is wider, relaxed HSE06's lowest states again. Charged cells have Kumagai and Oba's correction (Phys. Rev. B 89, 195205), by our own code, with the static permittivity. Band edges are the perfect crystal's in the same functional, a hybrid's from a coarse mesh plus r²SCAN's change to a fine one, and they aren't shifted to the measured gap. As a check of the size, r²SCAN's lowest structures were relaxed again in the large cell. There is no spin–orbit coupling, dispersion term or vibrational energy. Each run's spin is collinear and fixed. Open shells with no net spin were tried only on dangling bonds in a covalent crystal, or where some moments had turned over by themselves. Holes on separate anions were mostly tried only with parallel spins, so their net spin is undecided.", "known_error": "Against 60 measured levels of pairs, most of them in Si and none a deep one in an oxide, this method's HSE06 missed by 0.09 eV on average and by at most 0.42, so close levels or spins may be in the wrong order, and 14 of the 60 came out metastable or at or beyond a band's edge. Against 18 measured binding energies HSE06 missed by 0.21 eV on average and by at most 0.74, nearly always binding too strongly. Other functionals' values weren't checked against measurements. Levels in wide-gap oxides and nitrides are probably less sure, since they move with the share of exact exchange. The large cell moved about 95% of r²SCAN's levels and bindings by 0.09 eV or less, though it tends to move a layered host's further. Searching 61 defects again, with three times the random moves, found a lower state in HSE06 for 5 of them, by 0.2 to 0.5 eV, and at 7 of 183 stable charges.", "definitions": "The two parts are nearest neighbours of their kinds of site, and an interstitial lies beside its partner or on an atom beside it. A binding energy is the separate parts' energy less the pair's, so it's positive where they attract. At a fixed charge the parts share it in the cheapest way that their counted states allow, which may leave a hole (h⁺) or an electron (e⁻) to the crystal. At a given Fermi level each has its own stable charge, and electrons come and go at that level. A neutral defect is the lowest of its neutral state and its charged ones with their carriers given to the crystal, at the band's edge or self-trapped. Each charge has the lowest sites, shape and spin that were found for it, so a level may join states on unlike sites. Levels are thermodynamic. Stable charges, structures and unlabelled values are HSE06's. A level at or just beyond an edge is of a localised state, and may lie inside the real gap, above all where HSE06's is too narrow. Another functional's values are for the same charges, from its own valence band, and may lie outside its own gap. They're left out where no such state was obtained in it, or its lowest isn't counted. A state isn't counted if a carrier has over 30% of its weight spread on the far half of the atoms, so shallow, hydrogen-like levels are missing, and such a donor or acceptor shows as charged across the gap. Nor is one in which the host breaks down at an extreme charge, by joining its anions with more holes than the parts bring or by further atoms leaving their sites, though most that have a milder charge's shape do count, as do most pairs with v_O at +2. Such states weren't searched in full. A state's energy is its cell's less the perfect cell's, with its electrons exchanged at the valence band's top and no reservoir for its atoms. Its nearest atoms are in Å from its middle. An atom's moment is the spin in its share of the cell, which can be a neighbour's dangling bond's. A small v is a vacancy.", "notes_with_values_in_HSE06_unless_they_name_another_method": [], "band_gap_eV": {"HSE06": 6.54, "PBE0": 7.28, "r2SCAN": 5.68}, "binding_energies": {"at_fixed_charge": [{"reaction": "Al_Mg(+1) + Ga_Mg(+1) → Al_Mg–Ga_Mg(+2)", "binding_eV": {"HSE06": -0.41, "PBE0": -0.41, "r2SCAN": -0.41, "r2SCAN_in_the_large_cell": -0.4}}, {"reaction": "Al_Mg(+1) + Ga_Mg(-1) → Al_Mg–Ga_Mg(0)", "binding_eV": {"HSE06": 0.37, "PBE0": 0.37, "r2SCAN": 0.38, "r2SCAN_in_the_large_cell": 0.35}}], "by_fermi_level_in_HSE06": [{"fermi_level": "the valence band's top", "reaction": "Al_Mg(+1) + Ga_Mg(+1) → Al_Mg–Ga_Mg(+2)", "binding_eV": {"HSE06": -0.41}}, {"fermi_level": "mid-gap", "reaction": "Al_Mg(+1) + Ga_Mg(+1) → Al_Mg–Ga_Mg(+2)", "binding_eV": {"HSE06": -0.41}}, {"fermi_level": "the conduction band's bottom", "reaction": "Al_Mg(+1) + Ga_Mg(-1) → Al_Mg–Ga_Mg(0)", "binding_eV": {"HSE06": 0.37}}], "between_neutral_defects_in_HSE06": {"binding_eV": {"HSE06": 1.46}, "with_their_carriers_in_the_crystal": ["Al_Mg(+1)"]}, "further_apart_in_r2SCAN": {"charge": 2, "about": "Some pairings beyond nearest neighbours, on the nearest pair's kinds of site, each relaxed once at its spin, with no search. A negative energy means that it's bound more strongly.", "pairings": [{"sites_apart_Å": 4.21, "energy_above_the_nearest_pair_eV": {"r2SCAN": 0.02}}]}}, "stable_charges_in_HSE06": [2, 0], "charge_transition_levels": [{"transition": "(+2/0)", "above_valence_band_eV": {"HSE06": 5.29, "PBE0": 5.68, "r2SCAN": 4.51, "r2SCAN_in_the_large_cell": 4.52}, "below_conduction_band_in_HSE06_eV": 1.25}], "levels_of_metastable_charges_between": [{"transition": "(+2/+1)", "above_valence_band_eV": {"HSE06": 5.54, "r2SCAN": 4.72}, "below_conduction_band_in_HSE06_eV": 1.0}, {"transition": "(+1/0)", "above_valence_band_eV": {"HSE06": 5.05, "r2SCAN": 4.31}, "below_conduction_band_in_HSE06_eV": 1.49}], "parts_alone": {"Al_Mg": {"stable_charges_in_HSE06": [1], "charge_transition_levels": []}, "Ga_Mg": {"stable_charges_in_HSE06": [1, -1], "charge_transition_levels": [{"transition": "(+1/-1)", "above_valence_band_eV": {"HSE06": 5.68, "PBE0": 6.07, "r2SCAN": 4.91, "r2SCAN_in_the_large_cell": 4.9}, "below_conduction_band_in_HSE06_eV": 0.86}], "levels_of_metastable_charges_between": [{"transition": "(+1/0)", "above_valence_band_eV": {"HSE06": 5.91, "PBE0": 6.3, "r2SCAN": 5.1, "r2SCAN_in_the_large_cell": 5.1}, "below_conduction_band_in_HSE06_eV": 0.63}, {"transition": "(0/-1)", "above_valence_band_eV": {"HSE06": 5.45, "PBE0": 5.83, "r2SCAN": 4.72, "r2SCAN_in_the_large_cell": 4.69}, "below_conduction_band_in_HSE06_eV": 1.09}]}}, "states": [{"method": "HSE06", "charge": 2, "stable_for_fermi_levels_eV": [0.0, 5.29], "net_spin_μB": 0, "structure": "One Ga lies on a 6-fold site of Mg, with 6 O at 2.00 to 2.05 Å. One Al lies on a 6-fold site of Mg, with 6 O at 1.94 to 2.00 Å. Those two atoms are 3.01 Å apart.", "energy_eV": {"HSE06": -477.391}, "of_which_Kumagai_Oba_correction_eV": 0.744, "nearest_atoms": ["Ga 1.06 0.00 1.06", "Al -1.06 0.00 -1.06", "O -3.00 0.00 -1.03", "O -1.03 0.00 -3.00", "O -1.04 -1.96 -1.04", "O -1.04 1.96 -1.04", "O 0.93 0.00 -0.98", "O -0.98 0.00 0.93", "O 1.04 0.00 3.06", "O 3.06 0.00 1.04", "O 1.05 -2.01 1.05", "O 1.05 2.01 1.05"]}, {"method": "HSE06", "charge": 1, "stable_for_fermi_levels_eV": null, "net_spin_μB": 1, "structure": "One Al lies on a 6-fold site of Mg, with 6 O at 1.97 Å. One Ga lies on a 6-fold site of Mg, with 6 O at 2.11 to 2.25 Å. Those two atoms are 3.06 Å apart. Its largest moments, in μB, are 0.39 on Ga.", "energy_eV": {"HSE06": -471.851}, "of_which_Kumagai_Oba_correction_eV": 0.207}, {"method": "HSE06", "charge": 0, "stable_for_fermi_levels_eV": [5.29, 6.54], "net_spin_μB": 0, "structure": "One Al lies on a 6-fold site of Mg, with 6 O at 1.92 to 2.00 Å. One Ga lies on a 6-fold site of Mg, with 6 O at 2.28 to 2.34 Å and 3 Mg at 2.93 to 2.95 Å. Those two atoms are 3.05 Å apart.", "energy_eV": {"HSE06": -466.802}, "of_which_Kumagai_Oba_correction_eV": 0, "nearest_atoms": ["Al 1.08 0.00 1.08", "Ga -1.08 0.00 -1.08", "O -0.84 0.00 1.25", "O 1.25 0.00 -0.84", "O 1.07 -1.98 1.07", "O 1.07 1.98 1.07", "O 1.10 0.00 3.08", "O 3.08 0.00 1.11", "O -1.04 0.00 -3.36", "O -3.36 0.00 -1.05", "O -1.03 2.30 -1.04", "O -1.03 -2.31 -1.04", "Mg -3.15 0.00 -3.15"]}, {"method": "HSE06", "charge": -1, "stable_for_fermi_levels_eV": null, "net_spin_μB": 1, "structure": "One Al lies on a 6-fold site of Mg, with 6 O at 1.83 to 2.03 Å. One Ga lies on a 6-fold site of Mg, with 6 O at 2.32 to 2.43 Å and 6 Mg at 2.91 to 2.92 Å. Those two atoms are 3.08 Å apart. Its largest moments, in μB, are 0.27 on Ga.", "energy_eV": {"HSE06": -459.484}, "of_which_Kumagai_Oba_correction_eV": 0.141}], "search": {"charges_tried": [-2, -1, 0, 1, 2], "r2SCAN_relaxations_in_the_small_cell": 220, "r2SCAN_relaxations_in_the_main_cell": 21, "HSE06_relaxations": 4}, "host_crystal": {"lattice": "relaxed in r²SCAN", "primitive_cell_Å": ["2.1022 -2.1022 0.0000", "-2.1022 0.0000 -2.1022", "2.1022 2.1022 0.0000"], "atoms_Å": ["Mg 0.0000 0.0000 0.0000", "O 2.1022 0.0000 0.0000"], "static_permittivity_in_r2SCAN_xx_yy_zz": [9.8, 9.8, 9.8], "supercells": {"small": {"atoms": 78, "nearest_image_Å": 9.9}, "main": {"atoms": 160, "nearest_image_Å": 12.6, "matrix": [[1, 4, 5], [-1, -2, 3], [3, -2, -1]], "k_point": [0.23, -0.23, -0.25]}, "large": {"atoms": 350, "nearest_image_Å": 16}}}, "run_times": ["search of many r²SCAN relaxations, four at a time, in the small cell, 9 runs (78 atoms): 353 to 1,321 s each on 16 vCPUs (AMD EPYC, Intel Xeon).", "r²SCAN relaxation, in the main cell, 23 runs: 43 to 264 s each on 8 vCPUs (AMD EPYC, Intel Xeon).", "HSE06 band edges, in the primitive cell (2 atoms): 10 s on 32 vCPUs (AMD EPYC).", "r²SCAN band edges, in the primitive cell, 2 runs (2 atoms): 6 to 21 s each on 32 vCPUs (AMD EPYC).", "HSE06 relaxation, in the main cell, 5 runs: 5 to 11 s each on one H100.", "r²SCAN relaxation, in the large cell, 3 runs: 5 to 6 s each on one H100.", "PBE0 relaxation, in the main cell, 3 runs: 5 to 6 s each on one H100.", "PBE0 band edges, in the primitive cell (2 atoms): 7 s on 32 vCPUs (AMD EPYC)."]}